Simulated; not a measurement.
{"formula": "SnAs2", "space_group": "Pa-3", "property": "relaxed structure and formation energy", "method": {"name": "r²SCAN+rVV10", "program": "dft"}, "notes": ["A learned potential took the relaxation's first steps, and DFT finished it. No distortion of lower symmetry was looked for, except any that an order of spins or orbitals brings, so the crystal may be unstable against one.", "The values with spin–orbit coupling rest on a further run, with no atom moved. All the others leave it out.", "The hull is built from a list of measured and predicted phases of these elements, in the same method. Most of those were relaxed by a learned potential and then loosely by DFT, which in a few left the potential's cell as it was.", "The states at the Fermi level are averaged over about 0.1 eV."], "structure": {"cell": {"a": 6.589}, "sites": [["Sn", "4a", 0, 0, 0], ["As", "8c", 0.3953, 0.3953, 0.3953]], "relaxed_in": "r²SCAN+rVV10", "before_relaxation": {"source": "a calculated one, made by putting other elements into a structure from the Materials Project or the Crystallography Open Database and relaxing it with the learned potential PET-OMat", "space_group": "Pa-3", "cell": {"a": 6.727}, "sites": [["Sn", "4a", 0, 0, 0], ["As", "8c", 0.3971, 0.3971, 0.3971]]}}, "values": {"formation_energy_eV_per_atom": -0.048, "energy_above_hull_meV_per_atom": 23, "cohesive_energy_eV_per_atom": 3.24, "band_gap_eV": 0.0, "states_at_fermi_level_per_eV_per_atom": 0.28, "unenhanced_sommerfeld_coefficient_mJ_per_K2_per_mol_of_atoms": 0.67, "density_g_per_cm3": 6.23, "volume_Å3_per_atom": 23.84, "magnetic_order": "none", "formation_energy_with_spin_orbit_eV_per_atom": -0.045, "band_gap_with_spin_orbit_eV": 0.0, "states_at_fermi_level_with_spin_orbit_per_eV_per_atom": 0.29, "dimensions_of_bonding": 3, "is_polar": false, "nearest_neighbours_Å": {"As–As": 2.39, "Sn–As": 2.78}, "neighbours": {"Sn": "6 As at 2.78 Å [SnAs₆ octahedron, angles 86 to 94°]", "As": "1 As at 2.39 Å and 3 Sn at 2.78 Å"}, "lowest_mixture_of_other_formulas": [{"formula": "SnAs3", "space_group": "R-3m", "share_of_atoms": 0.667, "formation_energy_eV_per_atom": -0.059, "structure_is_by_analogy": true}, {"formula": "SnAs", "space_group": "I4mm", "share_of_atoms": 0.333, "formation_energy_eV_per_atom": -0.094, "structure_is_by_analogy": true}], "energy_above_that_mixture_meV_per_atom": 23}, "notes_on_the_results": {"notes": ["Through its 6 As, Sn shares corners with 12 Sn (Sn–As–Sn 114°).", "The formation energy is relative to grey Sn and grey As.", "Another structure of this formula, one built by analogy with a form of GeAs₂, in space group Pbam, lies 5 meV per atom below the crystal. That structure has a formation energy of −0.053 eV per atom and 27.2 Å³ per atom, and is listed with 24 atoms in its primitive cell. On its own mesh of k-points, that structure's gap is 0.6 eV in r²SCAN+rVV10 (a full calculation, which looks between those k-points, may find it up to 1 eV narrower, or closed).", "No moments survive from a start with parallel spins.", "It has no gap, as the valence and conduction bands overlap, by at least 0.64 eV.", "With spin–orbit coupling it has no gap, as the valence and conduction bands overlap by at least 0.65 eV. Without it there is none, as they overlap by at least 0.64 eV. The two overlaps come from different k-points, so a change in them needn't all be the coupling's."], "on_the_method": {"known_error": "On compounds with a large volume per atom in our tests, it missed measured formation enthalpies by 0.06 eV per atom and volumes by 1.7% on average. Its competing phases and elements may have used any of our builds. Put on one zero, their energies agreed within 0.13 meV per atom in nine of ten, but about one magnetic run in fifty ended in another state."}}, "run_times": {"relaxation_and_ground_state": ["r²SCAN+rVV10 single point, 3 runs (12 atoms): from 8 s (108 k-points, light settings) to 11 s (108 k-points, spin-polarised, light settings) on 4 vCPUs (AMD EPYC), summing to 29 s.", "r²SCAN+rVV10 single point (12 atoms, 432 k-points): 7 s on 16 vCPUs (AMD EPYC).", "r²SCAN+rVV10 relaxation (12 atoms, 128 k-points, 5 steps): 8 s on 16 vCPUs (AMD EPYC).", "r²SCAN+rVV10 single point with band energies, 2 runs (12 atoms, 250 k-points): 8 s (bands at 58 k-points) and 14 s (bands at 162 k-points) on 16 vCPUs (AMD EPYC).", "r²SCAN+rVV10 single point with band energies (12 atoms, 250 k-points, bands at 11 k-points): 14 s on 4 vCPUs (AMD EPYC).", "r²SCAN+rVV10 single point with density of states (12 atoms, 5×5×5 k-mesh, 10×10×10 k-mesh for the density of states): 10 s on 16 vCPUs (AMD EPYC).", "r²SCAN+rVV10+SOC single point with density of states (12 atoms, 5×5×5 k-mesh, 10×10×10 k-mesh for the density of states): 23 s on 16 vCPUs (AMD EPYC).", "r²SCAN+rVV10+SOC single point with band energies (12 atoms, 5×5×5 k-mesh, bands at 10 k-points): 12 s on 16 vCPUs (AMD EPYC).", "Together these used 25 vCPU-minutes."]}}